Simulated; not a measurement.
{"fragment": "OOH", "formula": "HO2", "covered_by": "(Cp)*, 3 in the cell, or 1.9 a nm²", "abbreviations": {"Cp": "cyclopentadienyl, C5H5"}, "face": "Ir(111)", "about": "Part of a network of reactions for the thermal atomic layer deposition of Ir on itself. The slab was cut from the crystal at rev-vdW-DF2's lattice (a = 3.859 Å), and is 11.1 Å thick, with its lowest 67% of atoms held. In rev-vdW-DF2's tests of this slab with Cl, CO and an adatom, a finer k-mesh than the energies' moved an energy of adsorption by up to 0.02 eV (1.0%), a wider cell (where the site was the same) by 0.05 eV (2.3%), and more held layers by 0.06 eV (2.9%), where the percentages are of those energies' mean size.", "method": "Plane-wave PAW DFT in our DFT code. rev-vdW-DF2 made the structures and vibrations, from starts that learned potentials proposed, and r²SCAN+rVV10, optB88-vdW and RPBE are single points on those structures. optB88-vdW is close kin to rev-vdW-DF2, so their agreement shows little. RPBE has no dispersion, so it binds large fragments too weakly, to the slab and to each other. A star marks what is adsorbed. Energies are electronic, with no zero-point energy unless they say so. PET-MAD ran with D3 dispersion. The slab is Ir150, with its lowest 100 atoms held, in a cell of 1.61 nm² by 27.5 Å, with a dipole correction. Its k-mesh is 2×2 shifted for structures and 3×3 shifted for energies, which are extrapolated from a Gaussian smearing of 0.2 eV. Each energy had a search for lower electronic states. rev-vdW-DF2's also tested for a magnet, and the other methods have spin only where it found one. In a bond or a structure the slab's atoms are marked (s) and the layer's (l), and z is from the slab's highest atom under the layer alone. Atoms count as bonded within 1.22 times the sum of their covalent radii plus 0.1 Å, and hollows of different stacking aren't told apart. Wavenumbers are with the slab held still, so by the reduced mass the stretch of a bond to one of its atoms is too low, by up to about half where that atom is much the lighter. The layer is held still too, so the stretch of a heavy atom's bond to one of its light atoms can be several times too low. The layer's copies are spectators, and whatever the equation names is added to them. Every structure has that same count, which stay whole on the slab but are arranged anew, and its energy is taken against the layer alone, as its own search arranged it, which needn't be the lowest way. What is added can squeeze the spectators into the rest of a small cell, which can cost more than on a wide face at this coverage. Only a metal atom that is added, bare or in a complex, may bond to spectators, and not if one of its ligands is their like. Any other bond to one counts as another species, and so as another step. Whether such a layer would form, or last at a process's temperature, isn't tested here.", "the_layer_alone_in_rev-vdW-DF2": {"copies_by_their_bonds": {"C to 1 Ir (×5)": 3}}, "known_errors": ["Against 9 binding energies of H, O and small molecules on Ru, Rh and Ir, derived from measurements, the mean absolute error was 0.33 eV (29% of the mean size) in rev-vdW-DF2, 0.49 (43%) in r²SCAN+rVV10, 0.33 (29%) in optB88-vdW and 0.29 (25%) in RPBE. In rev-vdW-DF2, all of them were too strong. RPBE's error is mostly that of NH₃ and two alkanes, which it binds too weakly or not at all. In rev-vdW-DF2, 7 differences between them of over 0.2 eV (0.61 on average) were 25% off, and 100% had the right sign. So rev-vdW-DF2 missed our pass mark (0.2 eV and 25%, with differences under 50% off and 85% right in sign). Trends between faces are barely tested. No measured case had a halogen, a precursor or a large ligand, or was on Mo or a compound.", "That check is of clean faces. Among spectators only two values were checked, water's binding among O on Ru and CO's barrier to burning among O on Rh (with 0.44 of a layer, against the measured 0.5), and the mean absolute error was 0.18 eV (20% of the mean size) in rev-vdW-DF2, 0.33 (37%) in r²SCAN+rVV10, 0.18 (21%) in optB88-vdW and 0.27 (30%) in RPBE. These are too few for a pass.", "A lower arrangement may exist. A fragment that is no step's reactant has seldom had such a start.", "Of 161 random states and tops on covered faces, a search twice as long from another seed found one lower by over 0.1 eV for 29 (18%), by 1.12 eV at most, and only a higher one for 25. It found one for 1 of the 2 that had none.", "In 14 random cases with no spin in the narrower cells, VASP's r²SCAN+rVV10 gave the saddles' heights over their two ends within 0.008 eV of this program's on average (1.0% of their mean size), and 0.04 eV at worst."], "search": "The learned potential PET-MAD relaxed 73 starts, and then 48 changes to the lowest. Some were set aside, as it broke up (43 starts); it bonded to a spectator (5 starts); a spectator broke up (2 starts). Another learned potential relaxed the lowest again. DFT relaxed 4 of the proposed structures.", "reaction": "2 H2O(g) → OOH* + 1.5 H2(g)", "its_energy_eV": {"covered": {"rev-vdW-DF2": 2.95, "r²SCAN+rVV10": 3.04, "optB88-vdW": 2.83, "RPBE": 3.69, "range": "0.86 eV, 27% of their mean size (0.21 eV without RPBE)", "signs": "agree"}}, "in_rev-vdW-DF2": {"bonded": "O to 1 Ir", "bonds_to_the_slab_Å": {"O1–Ir(s)": [1.99]}, "own_bonds_Å": {"O1–O2": 1.47, "O2–H3": 1.0}, "bader_charge_e": -0.5, "bader_charges_e": {"O1": -0.44, "O2": -0.58, "H3": 0.51}, "work_function_eV": {"the_layer_alone": 4.04, "with_it": 4.27}, "wavenumbers_cm-1": "63 103 193 263 362 466 712 1289 3187", "to_the_nearest_spectators_Å": ["O1–H(l) 2.34", "O1–H(l) 2.48", "O2–H(l) 2.64"], "structure_Å": "O1 0.00 0.00 1.91; O2 0.30 -1.31 2.50; H3 -0.35 -1.89 2.02; Ir(s) -0.02 0.02 -0.08; H(l) 2.02 1.10 2.35; H(l) -2.40 -0.16 2.50; H(l) 2.90 -1.74 2.48"}, "notes": ["So that value says nothing of the layer's effect, and isn't given."], "doubts": ["Some of these results are doubtful; see the notes after them."], "notes_on_the_results": {"doubts": ["In rev-vdW-DF2 2 of 4 starts of OOH* didn't stay as they were. The lowest of those became OH* + O*, 1.67 eV below the given state, which may be short-lived."]}, "run_times": ["a search for a fragment's layers with the learned potential PET-MAD (230 atoms): 4,885 s on 16 vCPUs (AMD EPYC).", "anneals by molecular dynamics, and relaxations with a learned potential, and not DFT (180 atoms): 146 s on one shared H100.", "relaxations with a learned potential, and not DFT, 2 runs (180 to 183 atoms): 1 to 3 s each on one shared H100.", "rev-vdW-DF2 relaxation of a slab in our DFT code, 9 runs (180 to 183 atoms): 138 to 1,051 s each on 16 vCPUs (AMD EPYC, Intel Xeon).", "a run of our DFT code that needed more memory, 3 runs (180 to 183 atoms): 338 to 586 s each on 16 vCPUs (AMD EPYC, Intel Xeon).", "rev-vdW-DF2 single point on a slab in our DFT code, with a search for lower electronic states, 3 runs (180 to 183 atoms): 834 to 957 s each on 32 vCPUs (AMD EPYC, Intel Xeon).", "a search for a fragment's poses with the learned potential PET-MAD (153 atoms): 370 s on 16 vCPUs (AMD EPYC).", "a search for a fragment's poses among spectators with the learned potential PET-MAD (183 atoms): 1,283 s on 16 vCPUs (Intel Xeon).", "r²SCAN+rVV10 single point on a slab in our DFT code, with a search for lower electronic states, 2 runs (180 to 183 atoms): 696 to 1,218 s each on 16 vCPUs (AMD EPYC, Intel Xeon).", "optB88-vdW single point on a slab in our DFT code, with a search for lower electronic states, 2 runs (180 to 183 atoms): 354 to 444 s each on 16 vCPUs (Intel Xeon).", "RPBE single point on a slab in our DFT code, with a search for lower electronic states, 2 runs (180 to 183 atoms): 528 to 559 s each on 16 vCPUs (Intel Xeon).", "rev-vdW-DF2 single point on a slab in our DFT code, with a search for lower electronic states (180 atoms): 213 s on 16 vCPUs (Intel Xeon).", "rev-vdW-DF2 force constants of an adsorbate by finite differences in our DFT code (183 atoms): 1,653 s on 16 vCPUs (Intel Xeon)."]}